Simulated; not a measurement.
{"formula": "Cu2MoS4", "space_group": "P-42m", "property": "Raman spectrum", "method": {"name": "harmonic modes at Γ, from force constants by displacements in r²SCAN+rVV10, and Born charges and Raman tensors by perturbation theory in r²SCAN, with Placzek's formula for a powder's areas at 532 nm and 300 K, off resonance", "program": "The DFT code, with our own scripts for the modes, their symmetries and their areas", "known_error": "In our tests on 40 insulators, half of 110 measured Raman lines were met within 1.4%, and nine in ten within 7%; the line of largest area was the one that is measured strongest in 8 of 10 crystals (whose spectra we took from memory), and no efficiency was set against a measured one."}, "notes": ["Strongest means of largest area. Widths aren't calculated, and a narrow line may stand taller.", "Only a few kinds of bond are examined in naming a mode's motion, so it may also stretch others.", "Copper's filled 3d levels lie too high in r²SCAN, which often makes the gap far too narrow, so the electrons' response may be several times too large.", "Stability away from Γ wasn't calculated.", "The remaining notes are on the crystal's structure and ground state.", "r²SCAN+rVV10 puts Cu's and Ag's filled d levels too high, so such a compound's gap is typically 0.6 to 1.1 eV too narrow, and can close."], "caution": "Some of these results are doubtful; see the notes after them.", "structure": {"cell": {"a": 5.36, "c": 5.166}, "sites": [["Cu", "2e", 0.5, 0, 0], ["Mo", "1a", 0, 0, 0], ["S", "4n", 0.2404, 0.2404, 0.2494]], "relaxed_in": "r²SCAN+rVV10", "starting_structure": "a calculated one from the Alexandria database"}, "values": {"lines_allowed_by_symmetry": 11, "strongest_line_cm-1": 443, "strongest_line_percent_of_area": 48, "strongest_line_efficiency_1e-9_per_cm_per_sr": 3100, "total_efficiency_1e-9_per_cm_per_sr": 6600, "lines": [{"frequency_cm-1": 107, "symmetry": "E", "area_percent_of_strongest": 8, "kinetic_energy_and_motion": "Cu 62%, S 31%"}, {"frequency_cm-1": 117, "symmetry": "B2", "area_percent_of_strongest": 14, "kinetic_energy_and_motion": "Mo 42%, S 34%, Cu 24%"}, {"frequency_cm-1": 204, "symmetry": "E", "area_percent_of_strongest": 3, "kinetic_energy_and_motion": "S 54%, Cu 45%; stretches Cu–S"}, {"frequency_cm-1": 217, "symmetry": "B2", "area_percent_of_strongest": "<1", "kinetic_energy_and_motion": "S 60%, Cu 38%; stretches Cu–S"}, {"frequency_cm-1": 223, "symmetry": "E", "area_percent_of_strongest": 2, "kinetic_energy_and_motion": "Cu 41%, S 33%, Mo 26%"}, {"frequency_cm-1": 234, "symmetry": "A1", "area_percent_of_strongest": 44, "kinetic_energy_and_motion": "S 100%"}, {"frequency_cm-1": 280, "symmetry": "E", "area_percent_of_strongest": 11, "kinetic_energy_and_motion": "S 81%; stretches Cu–S"}, {"frequency_cm-1": 305, "symmetry": "B1", "area_percent_of_strongest": 26, "kinetic_energy_and_motion": "S 100%; stretches Cu–S"}, {"frequency_cm-1": 443, "symmetry": "A1", "area_percent_of_strongest": 100, "kinetic_energy_and_motion": "S 100%; stretches Mo–S"}, {"frequency_cm-1": 454, "symmetry": "B2", "area_percent_of_strongest": "<1", "kinetic_energy_and_motion": "S 69%, Mo 29%; stretches Mo–S"}, {"frequency_cm-1": 458, "symmetry": "E", "area_percent_of_strongest": "<1", "kinetic_energy_and_motion": "S 64%, Mo 33%; stretches Mo–S"}], "optical_modes_by_where_symmetry_allows_them": {"Raman": "2A1 + B1", "Raman and infrared": "3B2 + 5E", "neither Raman nor infrared": "2A2"}, "mean_electronic_permittivity": 6.38}, "ground_state": {"method": "r²SCAN+rVV10", "program": "dft", "energy_above_hull_meV_per_atom": 75, "magnetic_order": "none"}, "notes_on_the_results": {"notes": ["In the vibration at 443 cm⁻¹, with the largest move of an atom taken as 0.1 Å, the first-order changes of length include +0.10 Å for Mo–S (2.23 Å long) and +0.04 Å for Cu–S (2.29 Å long).", "With a least direct gap of only 1.57 eV in r²SCAN+rVV10, the Raman strengths are rough, and in our test a gap of 1.2 eV gave ZnO the wrong strongest line. They grow fast as a gap narrows, so any error in the gap shows in them, and a laser of 2.33 eV that is near the real gap, or above it, gives other strengths, by resonance.", "Polar modes are given at their transverse frequencies, with only the Raman area that is scattered within about 15 cm⁻¹ of those. Their longitudinal and oblique waves scatter at other frequencies, up to 471 cm⁻¹, and are left out of the lines, the total and the shares.", "The remaining notes are on the crystal's structure and ground state.", "Another structure of this formula, one built by analogy with a form of Cu₂WS₄, in space group I-42m, lies 7 meV per atom below the crystal."]}, "run_times": {"this_property": ["r²SCAN+rVV10 finite-difference Γ-point phonons with their ground state (7 atoms, 96 k-points): 15 s on 16 vCPUs (AMD EPYC).", "r²SCAN DFPT permittivity and Born charges with their ground state (7 atoms, 96 k-points, further k-points of its own for the field's response): 29 s on 4 vCPUs (AMD EPYC).", "r²SCAN DFPT Raman tensors and χ⁽²⁾ with their ground state (7 atoms, 5×5×5 k-mesh, further k-points of its own for the field's response): 50 s on 16 vCPUs (Intel Xeon).", "Together these used 19 vCPU-minutes."]}}